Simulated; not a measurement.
{"formula": "Ca3Ni4Si4", "space_group": "I-43m", "property": "Bader charges", "method": {"name": "r²SCAN, with Bader's analysis of the density", "program": "our DFT code", "known_error": "In our tests on over 100 crystals, our DFT code's and VASP's mean charges of an element differed by 0.01 e in the median, and by about 0.3 e at most, in perchlorates, where our DFT code's match a calculation with all the electrons."}, "notes": ["A Bader charge is not an oxidation state: in a salt it's usually smaller, and in an alloy it also counts how the atoms share the space.", "Our own script averages the atoms' charges, and gives any maximum of the density on a bond between two like atoms of a non-metal or metalloid to those atoms.", "Electrons between the atoms, as in an electride, count as an atom's unless the density has a maximum there."], "values": {"mean_charges_e": {"Ca": 1.35, "Ni": -0.68, "Si": -0.33}, "mean_basin_volumes_Å3": {"Ca": 13.3, "Ni": 15.6, "Si": 20.2}}, "structure": {"cell": {"a": 7.15}, "sites": [["Ca", "6b", 0, 0.5, 0.5], ["Ni", "8c", 0.1335, 0.1335, 0.1335], ["Si", "8c", 0.3134, 0.3134, 0.3134]], "relaxed_in": "r²SCAN", "starting_structure": "a calculated one from the Alexandria database"}, "ground_state": {"method": "r²SCAN", "program": "our DFT code", "energy_above_hull_meV_per_atom": 8, "magnetic_order": "none"}, "run_times": {"this_property": ["Our DFT code, r²SCAN single point with Bader charges (11 atoms, 8×8×8 k-mesh): 29 s on 4 vCPUs (AMD EPYC)."]}}